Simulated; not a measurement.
{"formula": "CsRhCdH6", "space_group": "P312", "property": "band gap", "method": {"name": "HSE06, without phonons or spin–orbit coupling, but for the values that name the coupling", "program": "dft", "known_error": "In our tests on 13 compounds of Ru, Rh or Os without moments, to which it gave under 2.3 eV, HSE06's gap was always wider than the measured one, by 0.35 eV on average."}, "notes": ["If this gap lies between the filled and the empty d levels of Rh, excitations within that shell can absorb light far below it.", "HSE06's band edges were sought on its k-mesh, at points where the ground state's bands lie at or near their edges, and where its own levels pointed to a narrower gap. So a place that symmetry doesn't fix is usually taken from those bands, and is only rough.", "Coordinates of k are in the reciprocal axes of the conventional cell."], "structure": {"cell": {"a": 4.9, "c": 6.475}, "sites": [["Cs", "1a", 0, 0, 0], ["Rh", "1d", "1/3", "2/3", 0.5], ["Cd", "1f", "2/3", "1/3", 0.5], ["H", "6l", 0.0703, 0.3971, 0.3432]], "relaxed_in": "r²SCAN", "starting_structure": "a calculated one from the Alexandria database"}, "values": {"band_gap_eV": 3.4, "gap_type": "indirect", "valence_top_at": "near k = (0, 0, 0.3)", "conduction_bottom_at": "near k = (0.33, 0.33, 0.26)", "least_direct_gap_eV": 4.13, "least_direct_gap_at": "Γ", "band_gap_with_spin_orbit_eV": 3.34}, "ground_state": {"method": "r²SCAN", "program": "dft", "energy_above_hull_meV_per_atom": 0, "band_gap_eV": 2.75, "magnetic_order": "none"}, "notes_on_the_results": {"notes": ["The gap with spin–orbit coupling is HSE06's, less the 0.06 eV that the coupling takes from the gap in r²SCAN on this structure."]}, "run_times": {"this_property": ["HSE06 single point with band energies (9 atoms, 81 k-points, bands at 4 k-points): 15 s on 16 vCPUs (AMD EPYC).", "r²SCAN+SOC single point with band energies (9 atoms, 81 k-points, with a search for the band edges over many further k-points): 13 s on 16 vCPUs (AMD EPYC).", "Together these used 7.5 vCPU-minutes.", "Of these, the runs added for a study of the band edges with spin–orbit coupling (methods run: r²SCAN+SOC) used 3.5 vCPU-minutes.", "A calculation may also rest on runs that weren't added for it."]}}